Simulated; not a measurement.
{"formula": "LuBi2O4I", "space_group": "P4/mmm", "property": "lattice thermal conductivity", "of": {"temperature_K": 600}, "method": {"name": "the phonons' Boltzmann equation with three-phonon, four-phonon and isotope scattering, and wave-like tunnelling between branches, on forces from r²SCAN", "program": "The DFT code, phono3py 4.13 and FourPhonon 1.3, with our own scripts for the force constants", "known_error": "In our tests near 300 K, some in PBEsol, crystals that were too anharmonic for this method or had imaginary modes came out at 0.3 to 4 times the measured value."}, "notes": ["Wavevectors q are in the reciprocal axes of the conventional cell.", "The vibrations are calculated without spin–orbit coupling, which can shift them with such heavy atoms.", "The remaining notes are on the crystal's structure and ground state.", "The gap in r²SCAN is typically 20 to 30% too narrow, by our tests.", "With spin–orbit coupling a gap in r²SCAN is usually too narrow, so it needn't be nearer the real one than the gap without."], "caution": "Some of these results are doubtful; see the notes after them.", "structure": {"cell": {"a": 3.879, "c": 9.668}, "sites": [["Lu", "1a", 0, 0, 0], ["Bi", "2h", 0.5, 0.5, 0.2528], ["O", "4i", 0, 0.5, 0.1384], ["I", "1b", 0, 0, 0.5]], "relaxed_in": "r²SCAN", "starting_structure": "a measured one from the Crystallography Open Database"}, "values": {"conductivity_W_per_m_K": null}, "ground_state": {"method": "r²SCAN", "program": "dft", "energy_above_hull_meV_per_atom": 0, "magnetic_order": "none"}, "notes_on_the_results": {"notes": ["The conductivity isn't settled, since at 600 K the calculated widths of its phonons are on average 8.1% of their frequencies, and we trust this perturbation theory only up to 8%. The fitted force constants give no imaginary phonon.", "The solution itself came to 2.35 W/(m K), as a mean over directions. That and the figures below may be far off, and count as no values. In our tests, crystals that were too anharmonic mostly came out at 0.4 to 0.9 times their measured conductivities, but CuI at 4 times. The force constants were fitted to the forces in 90 randomly displaced supercells, with Born charges found by perturbation theory with r²SCAN.", "By direction, the solution came to 3.17 W/(m K) in the plane of a and b, and 0.72 along c.", "The heat capacity is 2.19 MJ/(m³ K). In displacements as large as classical thermal motion's, the cubic forces are 22% of the harmonic ones. The strongest bonds set that figure, which says little of a loosely held atom. Over all the modes, most of which carry little heat, the phonons' widths are on average 8.1% of their frequencies. Four-phonon collisions make 16% of the scattering of those that carry the heat.", "Half of the heat is carried by phonons below 65 cm⁻¹, and nine tenths below 314, in a spectrum that reaches 576. Half is carried by free paths of over 6.1 nm, in modes that hold 3.7% of the heat capacity. Half is carried by phonons that are faster than 1.9 km/s, and half by those that live longer than 3.7 ps. These medians follow whichever modes still carry the heat, so more scattering can raise them. Those figures are of the mean over directions. In the worst one, half of the heat is carried by modes that hold 0.09% of the heat capacity, and the carriers' velocities have a median component that way of 1.6 km/s, and their lifetimes a median of 18 ps. In the best, those are 2.7%, 1.7 km/s and 3.4 ps.", "By frequency, in steps of 50 cm⁻¹ from zero, the shares of the heat are 43, 32, 7, 1, 1, 5, 5 and 3%, with 4% above 400. By branch, counted from the lowest at each wavevector, the first 6 carry 14, 23, 17, 5, 5 and 5%, and the other 18 together 31%.", "These are the 8 modes with the largest shares of the heat on this mesh of 1,125 wavevectors, each with its number of equivalent wavevectors, its frequency, speed and lifetime, and their joint share: branch 2 at q = (1/15, 0, 0), ×4, 17 cm⁻¹, 2.9 km/s, 53 ps, 3.8%; branch 3 at q = (1/15, 0, 0), ×4, 25 cm⁻¹, 4.2 km/s, 17 ps, 2.6%; branch 1 at q = (1/15, 0, 1/5), ×8, 19 cm⁻¹, 2.0 km/s, 39 ps, 2.5%; branch 2 at q = (1/15, 0, 1/5), ×8, 21 cm⁻¹, 2.5 km/s, 18 ps, 1.9%; branch 3 at q = (1/15, 1/15, 0), ×4, 38 cm⁻¹, 4.2 km/s, 13 ps, 1.8%; branch 3 at q = (1/15, 0, 1/5), ×8, 30 cm⁻¹, 3.3 km/s, 9.4 ps, 1.8%; branch 2 at q = (1/15, 1/15, 0), ×4, 18 cm⁻¹, 2.1 km/s, 50 ps, 1.7%; branch 2 at q = (2/15, 1/15, 1/5), ×16, 33 cm⁻¹, 2.4 km/s, 13 ps, 1.7%. The modes nearest Γ also stand for the longer waves that the mesh misses, so their shares, and those of the lowest frequencies, depend on the mesh. The four-phonon rates are sampled at random, so the lifetime and share of a mode that is scattered mostly that way can be far off.", "It would be 25% higher without four-phonon scattering, the same with one isotope of each element, and the same by relaxation times, which treat every collision as resisting the flow. Tunnelling between modes gives 14% of it, or 0.34 W/(m K), which is left out of the shares of the heat above. Our own correction for the longest sound waves, which phono3py's mesh samples poorly, gives 7% of the conductivity. In grains of 100 nm, whose walls scatter every phonon, it is 2.04 W/(m K), or 87% as much. That includes 0.34 W/(m K) of tunnelling, which was calculated again with the walls' scattering added to the modes' widths. Of the heat in those grains, tunnelling aside, half is carried below 71 cm⁻¹ and nine tenths below 326, and the lowest three branches carry 47%. With tunnelling, the conductivity within such a grain is 2.78 W/(m K) along a, 2.78 along b and 0.56 along c. Tunnelling isn't calculated again for the mean values without four-phonon scattering and with one isotope of each element, but is held at 0.34 W/(m K).", "By the fitted force constants, the lowest optical mode at Γ is 58 cm⁻¹, moving the atoms mostly perpendicular to c, with 95% of its kinetic energy on Bi; and the lowest mode of the waves that double the cell, at Z, is 24 cm⁻¹, moving the atoms mostly perpendicular to c, with 65% of its kinetic energy on Bi and 27% on Lu. Under 40 cm⁻¹ the fit can be off by tens of cm⁻¹, and can hide a weak instability. A mode can be low because its atoms are heavy, so these shares needn't show which atom is held most loosely.", "At 600 K its phonons are strongly damped. Heat then also shifts their frequencies, which is left out, and can change the value by a third or more.", "A separate calculation of its harmonic spectrum, by frozen waves, found no imaginary mode at its own wavevectors."]}, "run_times": {"this_property": ["Drawing of randomly displaced supercells: 1 s on 4 vCPUs (AMD EPYC).", "r²SCAN single point, 64 runs: from 15 s (24 atoms, 12 k-points) to 46 s (32 atoms, 15 k-points) on 4 vCPUs (AMD EPYC), summing to 35 min.", "r²SCAN single point, 30 runs: from 9 s (40 atoms, 10 k-points) to 32 s (40 atoms, 3×3×3 k-mesh) on 16 vCPUs (AMD EPYC), summing to 8.3 min.", "r²SCAN DFPT permittivity and Born charges with their ground state (8 atoms, 100 k-points, further k-points of its own for the field's response): 52 s on 4 vCPUs (AMD EPYC).", "phono3py and FourPhonon, phonon Boltzmann transport with three-phonon scattering and randomly sampled four-phonon processes, after a fit of force constants to given forces (8 atoms, 1,125 three-phonon q-points): 1.9 min on 16 vCPUs (Intel Xeon).", "Together these used 5.1 vCPU-hours."]}}